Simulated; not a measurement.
{"formula": "UP2S7", "space_group": "Fddd", "property": "magnetic ordering temperature, exchange couplings and magnons", "method": {"name": "r²SCAN+rVV10 fit to collinear orders' energies, with a classical Monte Carlo", "program": "The DFT code and UppASD 6.0.2", "known_error": "Our tests had too few crystals with such spins to give its error."}, "notes": ["These values belong to the calculated collinear order, which may well not be the real one, and another order would have others.", "The Curie–Weiss temperature is much rougher than an ordering temperature, and can have the wrong sign where couplings compete.", "With the same couplings, quantum spins S would have mean-field and Curie–Weiss temperatures (S + 1)/S times as large as these classical ones.", "The remaining notes are on the crystal's structure and ground state.", "A partly filled 5f shell has several states in r²SCAN, and a calculation can end in one that is up to 0.1 eV per atom above the lowest, with another gap and another ranking of the magnetic orders.", "The ground state's moments on uranium are the spins alone, without the orbital moments that spin–orbit coupling brings. The real moments on uranium, and their order, may be quite different, or they may vanish.", "r²SCAN puts the filled 5f levels of uranium too high and the empty ones too low, so the real gap may be much wider than r²SCAN's.", "With spin–orbit coupling a gap in r²SCAN+rVV10 is usually too narrow, so it needn't be nearer the real one than the gap without.", "r²SCAN+rVV10 can choose the wrong magnetic order, or give one to a crystal that really has none."], "caution": "Some of these results are doubtful; see the notes after them.", "values": {"curie_temperature_K": null}, "structure": {"origin_choice": 2, "cell": {"a": 8.973, "b": 15.101, "c": 30.355}, "sites": [["U", "16g", 0.125, 0.125, 0.0137], ["P", "32h", 0.1166, 0.3188, 0.0692], ["S", "16f", 0.125, 0.4027, 0.125], ["S", "32h", 0.0352, 0.2773, 0.4232], ["S", "32h", 0.0662, 0.0063, 0.9431], ["S", "32h", 0.0879, 0.3427, 0.73]], "relaxed_in": "r²SCAN+rVV10", "starting_structure": "a measured one from the Crystallography Open Database"}, "ground_state": {"method": "r²SCAN+rVV10", "program": "dft", "energy_above_hull_meV_per_atom": 0, "magnetic_order": "ferromagnetic", "kind_of_order_is_decided_in_this_method": false}, "notes_on_the_results": {"notes": ["Because of the f moments of U, none of the figures below is given as a value.", "The couplings are from the energies of collinear orders, with the relaxed crystal held. 13 runs were made, in cells of up to 80 atoms, of which 2 are left out, for moments that changed their sizes or directions. The k-meshes have 12 to 20 points.", "They are fitted to E = −Σ J e·e over pairs of unit vectors, so a positive J favours parallel spins. There are 7 couplings, out to 9.0 Å, which take in those of longer bonds. The fit misses the energies by 0.00 meV per spin, where those energies span 2.4 meV per spin. The spins are U 2.0 μB, by the orders' net moments. Spin–orbit coupling is left out, and the functional describes the f moments of U badly, so what follows may be far from the truth.", "The chief couplings in meV, each with the first atom's number of such neighbours: U–U +1.06 (2 at 4.47 Å), +0.23 (1 at 6.76 Å), +0.02 (2 at 7.76 Å), +0.04 (4 at 8.77 Å), +0.07 (2 at 8.78 Å), −0.06 (2 at 8.78 Å), 0.00 (2 at 8.97 Å).", "All of one atom's couplings add up to: U +2.56 meV.", "In the model this order is stable against every small turn, so no spiral, canting or other order lies lower.", "In a classical Monte Carlo (UppASD) it orders at 5.3 K, against 9.9 K in mean field. The Curie–Weiss temperature is +9.9 K for these classical spins.", "Magnons, by UppASD's linear spin-wave theory without anisotropy: their band is 4.9 meV wide, and the stiffness D of ħω = Dq² is 11 meV Å², the geometric mean of three principal values that run from 7.0 to 17. That is an exchange stiffness A of 0.03 pJ/m.", "The remaining notes are on the crystal's structure and ground state.", "The magnetic order is undecided, since the lowest states are too close to rank with confidence.", "The gap depends on the order: in r²SCAN+rVV10 and on the same k-points, another state, with opposed spins and no net moment, has a gap that is 0.07 eV wider.", "The ground state's band edges weren't searched for again with spin–orbit coupling, so its gap with that may be too wide."]}, "run_times": {"this_property": ["r²SCAN+rVV10 single point, 9 runs (spin-polarised): from 2.4 min (40 atoms, 20 k-points) to 22 min (80 atoms, 12 k-points) on 16 vCPUs, summing to 76 min.", "r²SCAN+rVV10 single point, 4 runs (80 atoms, 12 k-points, spin-polarised): 23 min to 2.2 h each on 32 vCPUs, summing to 4.7 h.", "r²SCAN+rVV10 single point, with its SCF unconverged, 2 runs (80 atoms, 12 k-points, spin-polarised): 36 to 40 min each on 16 vCPUs (AMD EPYC).", "UppASD, classical Heisenberg Monte Carlo temperature scan with the model's ground state and spin waves (4 spins and 30 couplings per cell, supercells of some thousands of spins): 22 s on 16 vCPUs (AMD EPYC).", "Together these used 190 vCPU-hours."]}}